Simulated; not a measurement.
{"formula": "VRhAs", "space_group": "Pnma", "property": "dielectric response", "method": {"name": "PBEsol+U (U = 2.4 eV on V) perturbation theory, at 0 K, in its magnetic order", "program": "dft", "known_error": "In our tests of PBEsol on magnetic insulators, nearly all with a U, the electronic permittivity was typically 17% above the measured one (17 crystals, whose mean errors ran from 5 to 40%), and the static one typically 15% off, mostly too high, and at worst by about 43% (19, many measured at room temperature)."}, "notes": ["The remaining notes are on the crystal's structure and ground state.", "r²SCAN can choose the wrong magnetic order, or give one to a crystal that really has none."], "caution": "Some of these results are doubtful; see the notes after them.", "values": {"static_permittivity": null, "electronic_permittivity": null, "ionic_permittivity": null, "refractive_index": null, "principal_refractive_indices": null, "birefringence": null, "reflectance_below_the_gap": null, "electronic_polarisability_Å3_per_formula_unit": null, "static_permittivity_tensor": null, "electronic_permittivity_tensor": null, "born_charges_e": null, "infrared_active_frequencies_cm-1": null, "permittivity_that_each_adds": null, "other_optical_frequencies_cm-1": null, "highest_polar_longitudinal_frequency_cm-1": null}, "structure": {"cell": {"a": 6.254, "b": 3.879, "c": 7.267}, "sites": [["V", "4c", 0.0299, 0.25, 0.1787], ["Rh", "4c", 0.1461, 0.25, 0.5633], ["As", "4c", 0.2538, 0.25, 0.8781]], "relaxed_in": "r²SCAN", "starting_structure": "a calculated one from the Materials Project"}, "ground_state": {"method": "r²SCAN", "program": "dft", "energy_above_hull_meV_per_atom": 0, "magnetic_order": "antiferromagnetic"}, "notes_on_the_results": {"notes": ["In r²SCAN the gap is under 0.3 eV, so the crystal was relaxed again in PBEsol+U, with a U of 2.4 eV on V. These results are for that crystal, and the structure that is given is the one from which it began. The new cell is 0.6% larger, and its gap on the k-mesh is 0.09 eV.", "The numbers that follow are only as calculated, and are too unsure to count as results. In PBEsol+U the gap is only 0.09 eV, under our limit of 0.1 eV, below which the response to a field may not be converged. The response to a field didn't converge with the k-points. The DFT code puts the error of ε∞ at 3.5.", "The k-mesh may be coarse for the vibrations. It wasn't refined further, since a small error in their forces would change the static permittivity by under 4%.", "Electronic permittivity ε∞, with the ions held: 63.03 along a, 40.14 along b and 51.85 along c, with a mean of 51.67. Well below the gap and above the vibrations, the mean gives a refractive index of 7.189, and the birefringence is 1.604. The least direct gap is only 0.11 eV in PBEsol+U, whose gaps are usually too narrow, so the electronic permittivity and the figures that follow from it may be too large. In our tests r²SCAN's ε∞ was 7% above measurement in GaAs, but 29% in Cu₂O, whose band edge has d states.", "Born charges in e, as means over directions: V −0.49 (principal values −1.27, −0.20 and −0.01), Rh −4.69 (principal values −6.03, −4.28 and −3.76), As +5.18 (principal values +4.09, +4.29 and +7.17).", "Static permittivity, with the ions free and the cell held: 86.4 along a, 48.4 along b and 59.7 along c, with a mean of 64.8. Of the 13.1 that the ions add to the mean permittivity, 4.46 comes from the vibration at 193 cm⁻¹ (kinetic energy 45% As, 43% Rh and 12% V), 2.31 from that at 281 cm⁻¹ (68% As and 30% Rh) and 1.78 from that at 257 cm⁻¹ (66% As, 20% V and 15% Rh). The lowest vibration that adds 0.1 or more is at 155 cm⁻¹ (61% Rh, 28% V and 10% As), and adds 0.69. The polar vibrations' mean frequency, weighted by what each adds and taken over inverse squares, is 216 cm⁻¹.", "Optical vibrations at Γ, without the longitudinal shift, run from 102 to 296 cm⁻¹, and number 33. The lowest optical vibration's kinetic energy is 72% Rh and 28% As, and the highest one's 80% As and 12% V. With the field that a long polar wave brings, the highest frequency in any direction is 299 cm⁻¹, and that vibration's kinetic energy is 67% As and 30% Rh.", "The remaining notes are on the crystal's structure and ground state.", "Calculated moments can open a gap as narrow as this crystal's in one that is really a metal, as r²SCAN's do in TaSe₂, though a real gap may also be wider."]}, "run_times": {"this_property": ["r²SCAN+U single point, 12 runs (12 atoms, spin-polarised): from 15 s (45 k-points, light settings) to 31 s (54 k-points) on 4 vCPUs (AMD EPYC), summing to 4.4 min.", "r²SCAN+U single point (12 atoms, 500 k-points, spin-polarised): 41 s on 16 vCPUs (AMD EPYC).", "r²SCAN+U search for the lowest filling of the orbitals, 2 runs (12 atoms, 16 k-points, spin-polarised, light settings): 20 to 23 s each on 4 vCPUs (AMD EPYC).", "r²SCAN+U relaxation, 2 runs (12 atoms, spin-polarised): 25 s (224 k-points, 2 steps) and 28 s (108 k-points, 7 steps) on 16 vCPUs (Intel Xeon).", "PBEsol+U single point, 13 runs (12 atoms, spin-polarised): from 10 s (45 k-points, light settings) to 45 s (256 k-points) on 4 vCPUs (AMD EPYC), summing to 4.0 min.", "PBEsol+U single point (12 atoms, 540 k-points, spin-polarised): 23 s on 16 vCPUs (AMD EPYC).", "PBEsol+U search for the lowest filling of the orbitals, 2 runs (12 atoms, 16 k-points, spin-polarised, light settings): 13 s each on 4 vCPUs (AMD EPYC).", "PBEsol+U relaxation (12 atoms, 108 k-points, spin-polarised, 6 steps): 20 s on 16 vCPUs (AMD EPYC).", "PBEsol+U single point with band energies, 3 runs (12 atoms, 540 k-points, spin-polarised): from 19 s (bands at 7 k-points) to 48 s (bands at 239 k-points) on 16 vCPUs (AMD EPYC), summing to 99 s.", "PBEsol+U DFPT Γ-point phonons, permittivity and Born charges with their ground state (12 atoms, 224 k-points, 2,880-point k-mesh for the field's response in a reduced basis, spin-polarised): 10 min on 32 vCPUs (AMD EPYC).", "PBEsol+U DFPT permittivity and Born charges with their ground state (12 atoms, 840 k-points, spin-polarised): 41 min on 32 vCPUs (AMD EPYC).", "Together these used 29 vCPU-hours."]}}